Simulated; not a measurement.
{"formula": "YAgGa", "space_group": "P-62m", "property": "optical response and colour of a metal", "method": {"name": "r²SCAN", "program": "dft", "known_error": "In our tests on 21 metals, its reflectance near 633 nm missed the measured one by 4 percentage points in the median, but by 19 to 28 in copper, TiN and AuAl₂, and in an earlier test by 38 in VN."}, "notes": ["The spectrum is that of independent particles, without local fields or spin–orbit coupling. The free electrons' damping isn't calculated, but taken as 0.1 eV. The transitions between bands are smeared by 0.1 eV, and their lifetimes, which would smooth peaks and dips, are left out.", "A reflectance is a flat surface's at normal incidence, and the colour is that of its mirror reflection in daylight. They and ε are means over polarisations. The film is free-standing and has that mean ε, and the sunlight is AM1.5G. The sphere is far smaller than the wavelength, and a value for a range is a mean over photon energy. The dip is the lowest clear local minimum from 390 to 750 nm, and its place is only rough.", "r²SCAN puts the filled d bands of Ag too high, so any transitions from them begin too low, in a true metal by some tenths of an eV.", "The lowest plasmon is taken as the first energy at which ε₁ rises through zero with an ε₂ under 2, or under 5 if that zero is sharp. The strongest peak of energy loss can lie far higher. Over 8 eV ε₁ often grazes zero, so the plasmon can be many eV wide, and another zero could have counted. Its energy hasn't been tested against measurement."], "caution": "The crystal's structure or ground state is in some doubt; see the notes after the results.", "values": {"unscreened_plasma_energy_of_free_electrons_eV": 3.89, "least_unscreened_plasma_energy_over_polarisations_eV": 3.18, "polarisation_of_plasmon_and_onset": "along c", "lowest_plasmon_eV": 13.12, "interband_onset_eV": null, "reflectance_percent": {"450 nm": 50, "550 nm": 49, "633 nm": 49, "650 nm": 50}, "permittivity_at_633_nm": {"ε1": 0.8, "ε2": 14}, "dip_in_reflectance": {"wavelength_nm": 610, "reflectance_percent": 47}, "interband_ε2": {"0.5 eV": 78, "0.75 eV": 30, "1 eV": 18, "1.25 eV": 17, "1.5 eV": 16, "2 eV": 14, "3 eV": 12, "5 eV": 7.6}, "colour_CIELAB": {"L*": 75, "a*": 1, "b*": -2, "C*": 2}, "sunlight_absorbed_by_an_opaque_piece_percent": 44, "daylight_through_a_10_nm_film_percent": 29, "width_of_hyperbolic_range_eV": 0.0, "absorption_of_a_small_sphere_in_water_um2_per_um3": {"400 to 700 nm": 18, "700 to 1350 nm": 7.5}, "mean_interband_ε2_from_800_to_2500_nm": 27}, "structure": {"cell": {"a": 7.155, "c": 4.233}, "sites": [["Y", "3f", 0.4219, 0, 0], ["Ag", "3g", 0.7567, 0, 0.5], ["Ga", "1a", 0, 0, 0], ["Ga", "2d", "1/3", "2/3", 0.5]], "relaxed_in": "r²SCAN", "starting_structure": "a calculated one from the Alexandria database"}, "ground_state": {"method": "r²SCAN", "program": "dft", "energy_above_hull_meV_per_atom": 32, "magnetic_order": "none"}, "notes_on_the_results": {"notes": ["The free electrons' plasma energy is 3.89 eV (3.2 across c and 5.0 along c). The plasmon is given for light polarised along c, where the crystal conducts best. That polarisation's ε₁ first rises through zero at 3.11 eV, but with an ε₂ of 7.1 that is too damped to count as a plasmon. The lowest zero that is sharp, or has little loss, is the plasmon at 13.12 eV.", "For light polarised along c, the ε₂ of the transitions between bands is already over 1 at 0.3 eV, the lowest energy that is looked at, so no onset is given. A clear window, in which it stays under 1 just above the plasmon, is looked for only where the plasmon lies under 5 eV.", "At 633 nm, by axis, ε is 3.0 + 16i across c and −3.7 + 10i along c. Depending on the polarisation, it reflects 47% across c and 52% along c, a contrast of 4 points by the unrounded values.", "The absorption of a small sphere of it in water has no strong, clear peak between 0.5 and 5 eV, but rises to 63 μm² per μm³ by 5 eV. The sphere's plasmon needs ε₁ near −3.5 and a small ε₂.", "From 1.27 eV to 2.69 eV, ε₁ is negative for one polarisation and positive for another, and that is the widest of several such stretches. But to count as hyperbolic it has to be larger in size than ε₂ in both, and no such range is 0.05 eV wide. Within that stretch it comes nearest at 2.03 eV, where ε is 3.8 + 17i across c and −2.4 + 10i along c.", "The remaining notes are on the crystal's structure and ground state.", "The crystal lies 32 meV per atom above another structure of this formula, one built by analogy with a form of CeAgGa, in space group Imm2."]}, "run_times": {"this_property": ["r²SCAN single point with independent-particle optics (9 atoms, 360 k-points, 135 bands, k·p interpolation between the k-points): 2.7 min on 4 vCPUs (Intel Xeon)."]}}